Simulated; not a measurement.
{"material": "amorphous SiO₂/largely crystalline HfO₂ with an oxide layer of 75% Ga and 25% La", "family": "dipole layers between amorphous silica and largely crystalline hafnia", "design": {"dopant": "Ga", "codopant": "La", "share": 25}, "added_cations_1e14_per_cm2": {"Ga": 5.44, "La": 1.81}, "method": "Learned potentials made this structure. NEP89 quenched the two films, and PET-MAD relaxed them, and then, with every mass set to 25 u, melted the middle of the stack at 5000 K, held it at 3200 K for 4.5 ps, cooled it to 1400 K in 9 ps and then to 100 K, and relaxed it. r²SCAN in our DFT code at 500 eV (PAW, Γ point, dipole correction) then relaxed it for up to 12 steps, towards 0.12 eV/Å. Atoms tagged 0 stayed where the potentials put them, and those tagged 2 moved as one body. The undoped stacks' and crystalline oxides' values were calculated beforehand in our DFT code, with the same PAW files. A threshold shift is the vacuum step of a blank, which is the same stack with a layer of HfO₂, less this stack's.", "check_against_measurements": {"summary": "This method missed its check against measured shifts twice. At first, against the stack with no layer, only three of La, Al, Y, Mg and Sc had the right sign, where four were asked. The blank was brought in after that, and Ti, Ta, Sr and three lanthanides were tried, the last with Y standing in for them in the melt. Differences between layers were then 0.32 V off (root mean square), where 0.25 was allowed and predicting no change gives 0.44. Against the blank, ten of the 11 shifts were too negative, and two of the three measured as positive weren't reproduced. The most negative shift was about twice the largest reported for it, and for the four new elements with negative measured shifts, differences were no better than predicting none. So the check supports a large change's direction, and not its size. Most measured doses are unknown, and two values are inferred from abstracts. The other elements, and the gap, thickness and energy, are unchecked.", "properties": {"threshold shift": {"bar": "missed, with differences between layers 0.32 V off, where 0.25 was allowed and predicting no change gives 0.44, and two of three measured positive shifts not reproduced", "least_change_taken_as_resolved": "0.75 V"}}}, "limits": "There is no silicon channel, gate metal or fixed charge, and the layer was put at the interface by hand. The potentials have no explicit long-range electrostatics. PET-MAD's energies favour large dipoles more than r²SCAN's do, so it probably exaggerates differences between layers. The slab's free faces can set its gap. The melt's height is fixed by an assumed volume for each oxide, which the added thickness mostly repeats.", "zero_of_the_shifts": "The blank only adds HfO₂ to HfO₂, which should shift nothing, yet its vacuum step lies 0.26 ± 0.05 V from that of the stack with no layer, for an unknown cause. So the zero of these shifts is unsure by about that much, and those from the blank were mostly more negative than the measured ones. This layer's mean shift is negative from the blank and positive from the stack with no layer, so the calculation doesn't show which way it moves a threshold.", "cells": 128, "threshold_shift_V": {"mean": -0.151, "standard_error": 0.07}, "added_thickness_angstrom": {"mean": 2.252, "standard_error": 0.022}, "slab_gap_r2SCAN_plus_HSE06_opening_eV": {"mean": 4.977, "standard_error": 0.035}, "energy_per_cation_from_crystalline_oxide_eV": {"mean": 0.006, "standard_error": 0.032}, "single_cells_shifts_V": [-0.24, 0.18, 0.86, -0.41, -0.78, 1.06, 0.12, -0.26, 0.3, -0.5, -0.45, 0.33, -0.26, -1.31, -1.93, 1.4, -1.14, -0.33, 0.06, 1.33, -2.42, 0.51, -0.33, 0.76, 0.42, 0.37, 0.25, -0.33, -0.65, -1.53, 0.49, -0.29, -1.21, 0.23, -0.18, -0.75, -1.91, -0.41, -1.3, 0.19, 0.3, 1.18, 0.55, 0.28, -0.13, -0.73, 1.66, 0.24, 0.14, -0.38, 0.81, -1.58, -1.56, 0.51, 0.3, 0.01, 0.24, -0.65, 0.77, -0.55, -1.12, 0.16, -0.75, 0.39, -0.81, -0.27, 0.27, 1.26, 0.67, 1.09, -1.2, 0.3, 0.74, -1.66, 0.02, -0.04, -0.33, -1.19, -0.38, 0.26, -1.15, 0.35, -1.28, -0.15, 0.47, -2.13, 0.22, 0.85, -0.64, 0.43, 1.12, -0.7, 0.61, 0.99, -0.52, 0.39, -1.97, 0.77, -1.08, -0.33, -1.08, -0.32, 0.24, -0.08, -0.29, 0.55, 0.38, -0.52, 0.26, 0.44, 0.01, 0.07, -0.36, -0.51, 0.37, -1.01, -0.56, -0.15, 0.21, -0.76, 0.36, -0.63, 0.06, -0.26, -0.98, 0.12, 0.75, -0.65], "report": "Means over 128 cells, each ± its standard error. Learned potentials melted, quenched and relaxed them, and r²SCAN relaxed their middles further.\nThreshold shift from the blank: −0.15 ± 0.07 V. Single cells scatter by 0.80 V, with quartiles of −0.64, −0.06 and +0.37 V.\nThat is a dipole of −0.06 ± 0.03 D for each added cation, counted positive where the hafnia's side is positive.\nFrom the stack with no layer, the shift would be +0.11 ± 0.07 V. The check against measurements didn't settle which zero is better. Of its oxygens, 37% also bind Si and 58% Hf. Its depths have a standard deviation of 1.8 Å.\nLa: effective coordination number 5.1, with La–O bonds of 2.42 Å. Of its oxygens, 42% also bind Si and 57% Hf. Its depths have a standard deviation of 1.6 Å.\nAgainst the stack with no layer, Si–O–Si bridges change by −1.7 ± 0.2 a cell, and oxygens on just one Si by +3.5 ± 0.4. Against the blank, whose HfO₂ itself opens about two bridges, they change by +0.3 ± 0.2 and −0.6 ± 0.4.\nThickness added to the stack with no layer: +2.25 ± 0.02 Å. The melt was held 2.28 Å taller, by an assumed 31.4 Å³ for each added cation with its oxygen, so this thickness mostly repeats an input.\nGap of the whole slab: 4.98 ± 0.03 eV, against 5.09 in the blank. It is r²SCAN's mean of 3.88 eV, plus the 1.10 eV that HSE06 adds in 4 of the cells.\nIn r²SCAN the highest filled state lies 95% on O, with 25% in the two unmelted outer layers. In r²SCAN the lowest empty state lies 49% on O, 27% on Hf, 14% on Ga, 6% on La, with 30% in the two unmelted outer layers. A state's shares are as our DFT code divides it among the atoms, and another division would give other shares.\nEnergy to take in a cation from Ga₂O₃ (space group 12, relaxed in r²SCAN in VASP) and La₂O₃ (space group 164, relaxed in r²SCAN in VASP): +0.01 ± 0.03 eV. It includes what the fast quench leaves in the glass.\nr²SCAN's root mean square force on the melted atoms was 0.17 eV/Å before it relaxed them. The largest force left in a cell has a median of 0.11 eV/Å, and is at most 3.55.", "run_times": ["melt and quench of 2 cells with the learned potential PET-MAD, 64 runs (164 atoms): 2,254 to 5,695 s each on 4 vCPUs (AMD EPYC, Intel Xeon).", "r²SCAN relaxation in our DFT code, 128 runs (164 atoms): 129 to 1,368 s each on 16 vCPUs (AMD EPYC, Intel Xeon).", "HSE06 single point in our DFT code, 4 runs (164 atoms): 398 to 776 s each on 16 vCPUs (AMD EPYC)."]}